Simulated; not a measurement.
{"step": "CH2C(CH2)NC(CH2)N* → CH2C(CH2)N* + CH2CN*", "face": "NiSi(010)", "about": "Part of a network of reactions for the thermal atomic layer deposition of NiSi on itself. The slab was cut from the crystal at rev-vdW-DF2's lattice (a = 5.156, b = 3.364, c = 5.600 Å), and is 6.7 Å thick, with its lowest 40% of atoms held and Ni and Si outermost. In rev-vdW-DF2 its surface energy is 16% above that of the lowest face that was tried, (111), at chemical potentials midway between those of the film's equilibria with its two neighbouring solids. In rev-vdW-DF2's tests of this slab with Cl, CO and an adatom, a finer k-mesh than the energies' moved an energy of adsorption by up to 0.01 eV (0.9%), a wider cell (where the site was the same) by 0.05 eV (3.9%), and more held layers by 0.03 eV (2.3%), where the percentages are of those energies' mean size. Large adsorbates in the wide cell also shift the top atoms sideways, by up to 0.5 Å, which those tests don't cover. ", "method": "Plane-wave PAW DFT in our DFT code. rev-vdW-DF2 made the structures and vibrations, from starts that learned potentials proposed, and r²SCAN+rVV10, optB88-vdW and RPBE are single points on those structures. optB88-vdW is close kin to rev-vdW-DF2, so their agreement shows little, and RPBE has no dispersion, so it binds large fragments too weakly. A star marks what is adsorbed. Each fragment is alone in its cell on a clean face, where a film that grows is crowded and rough. Energies are electronic, with no zero-point energy unless they say so. The slab is Ni40Si40, with its lowest 32 atoms held, in a cell of 1.16 nm² by 22.5 Å, with a dipole correction. Its k-mesh is 2×2 shifted for structures and 3×3 shifted for energies, which are extrapolated from a Gaussian smearing of 0.2 eV. Each energy had a search for lower electronic states. rev-vdW-DF2's also tested for a magnet, and the other methods have spin only where it found one. Wavenumbers are with the slab held still, so by the reduced mass the stretch of a bond to one of its atoms is too low, by up to about half where that atom is much the lighter. Reactants and products are each at their lowest found, and apart, from runs that aren't among those timed here. Atoms count as bonded within 1.22 times the sum of their covalent radii plus 0.1 Å, and hollows of different stacking aren't told apart.", "search": "The learned potential PET-MAD began 18 scans and 40 guesses with the bonds half made, and refined the lowest, which it also tried at 24 other places. Another learned potential climbed from 32 copies of the lowest tops. DFT tried 2 of the lowest paths, and a lower one may exist. Moves between sites and conformers are taken to be faster than the step. One calculator jumped between all these structures, which is the likely cause of any warning on its trajectory's energy.", "known_errors": ["Against 15 barriers of small molecules on Ru, Rh, Ir and NiAl, derived from measurements (three are those of functionals that match molecular beams, one of them RPBE), the mean absolute error was 0.41 eV (46% of the mean size) in rev-vdW-DF2, 0.50 (55%) in r²SCAN+rVV10, 0.35 (39%) in optB88-vdW and 0.16 (18%) in RPBE. On average rev-vdW-DF2 put the 7 from the gas 0.56 eV (77%) too low, the 5 splittings on the surface 0.29 eV (31%) too low and the 3 recombinations 0.28 eV (22%) too high. In rev-vdW-DF2, 29 differences between them of over 0.2 eV (0.87 on average) were 58% off, and 86% had the right sign. So rev-vdW-DF2 missed our pass mark (0.2 eV and 25%, with differences under 50% off and 85% right in sign). RPBE met it. Trends between faces are barely tested. No measured case had a halogen, a precursor or a large ligand, or was on Mo or a silicide.", "A random 162 steps were searched again on PET-MAD alone, about three times as hard and from another seed. In rev-vdW-DF2 its top was over 0.1 eV lower (about 14% of a typical barrier) in 24, and that much higher in 11. Only 10 of the lower ones were converged saddles that lead to the products, and those were at most 0.5 eV lower.", "As a test of the program alone, VASP made r²SCAN+rVV10 single points on the same structures for 1099 steps of smaller fragments without spin. Its barriers differed from our DFT code's by a mean 0.004 eV (0.6% of their mean size), and by at most 0.03."], "outcome": "The top is a saddle that was converged on DFT's forces, with a negative curvature along its mode. DFT relaxations from its two sides gave the structures before and after it. Those could stop at 0.05 eV/Å, so either may be a shelf and no true minimum.", "top_above_the_reactants_eV": {"rev-vdW-DF2": 0.69, "r²SCAN+rVV10": 0.55, "optB88-vdW": 0.7, "RPBE": 0.77, "range": "0.22 eV, 32% of their mean size (0.15 eV without RPBE)"}, "reaction_energy_eV": {"rev-vdW-DF2": -0.34, "r²SCAN+rVV10": -0.49, "optB88-vdW": -0.29, "RPBE": -0.25, "range": "0.24 eV, 70% of their mean size (0.20 eV without RPBE)", "signs": "agree"}, "rates": {"about": "By transition-state theory, at kT/h over the highest in free energy of the top and the two sides, with no tunnelling, diffusion or count of equivalent paths. Where two fragments meet, a constant is per site, and is to be multiplied by both coverages. The adsorbate's atoms vibrate harmonically on a rigid slab, with imaginary modes and those under 50 cm⁻¹ raised to that, which understates the entropy of what is loosely bound.", "°C": [200, 300, 400], "forward": {"rev-vdW-DF2_zero_point_change_to_the_top_eV": -0.09, "rev-vdW-DF2_prefactor_over_the_top_at_300_°C_per_s": "3.7e+13", "log10_rate_constant_per_s": {"rev-vdW-DF2": [7.1, 8.3, 9.2], "r²SCAN+rVV10": [8.5, 9.5, 10.2], "optB88-vdW": [7.0, 8.2, 9.1], "RPBE": [6.2, 7.6, 8.5], "range": [2.3, 1.9, 1.7], "range_without_RPBE": [1.5, 1.3, 1.1]}}, "backward": {"rev-vdW-DF2_zero_point_change_to_the_top_eV": -0.01, "rev-vdW-DF2_prefactor_over_the_top_at_300_°C_per_s": "2.2e+13", "log10_rate_constant_per_s": {"rev-vdW-DF2": [2.5, 4.4, 5.8], "r²SCAN+rVV10": [2.3, 4.3, 5.7], "optB88-vdW": [2.8, 4.7, 6.1], "RPBE": [2.5, 4.4, 5.8], "range": [0.5, 0.4, 0.4], "range_without_RPBE": [0.5, 0.4, 0.4]}}}, "in_rev-vdW-DF2": {"apart": {"CH2C(CH2)NC(CH2)N*": "C to 1 Ni; C to 1 Si (×2); N to 1 Ni; N to 2 Si", "CH2C(CH2)N*": "C to 1 Si; C to 1 Ni; N to 2 Si", "CH2CN*": "C to 1 Si (×2); N to 1 Ni and 1 Si"}, "along_the_path": {"before": {"eV_against_the_top_on_the_structures_mesh": -0.66, "parting_N8–C9_Å": 1.46, "bonded": "C to 1 Ni (×2); C to 1 Si; N to 1 Si (×2)"}, "top": {"eV_against_the_top_on_the_structures_mesh": 0.0, "parting_N8–C9_Å": 2.23, "bonded": "C to 1 Ni (×2); C to 1 Si; N to 1 Si (×2)"}, "after": {"eV_against_the_top_on_the_structures_mesh": -0.06, "parting_N8–C9_Å": 2.72, "bonded": "C to 1 Ni (×2); C to 1 Si; N to 1 Si (×2)"}}, "at_the_top": {"bonds_to_the_slab_Å": {"C1–Ni(s)": [2.14], "C5–Si(s)": [1.92], "N8–Si(s)": [1.69], "C10–Ni(s)": [2.13], "N13–Si(s)": [1.77]}, "own_bonds_Å": {"C1–C4": 1.42, "C4–C5": 1.5, "C4–N8": 1.33, "C9–C10": 1.38, "C9–N13": 1.22}, "bader_charge_e": -2.42, "bader_charges_e": {"C1": -0.17, "C4": 0.52, "C5": -0.63, "N8": -1.54, "C9": 0.78, "C10": -0.06, "N13": -1.6}, "work_function_eV": {"clean": 5.01, "with_it": 4.67}, "d_band_centre_of_the_bonded_atoms_when_clean_eV": -1.77, "largest_move_of_a_slab_atom_Å": 0.3, "wavenumbers_cm-1": "189i 130 154 169 179 269 296 316 334 403 436 467 494 558 582 651 678 699 753 833 846 873 989 1002 1018 1063 1079 1244 1372 1380 1393 1452 1888 2967 3001 3010 3042 3103 3105", "structure_Å": "C1 0.00 0.00 2.13; H2 0.12 1.07 2.32; H3 0.69 -0.65 2.69; C4 -1.32 -0.48 1.93; C5 -1.53 -1.97 1.83; H6 -2.58 -2.24 1.96; H7 -0.88 -2.54 2.51; N8 -2.36 0.28 1.59; C9 -2.62 2.47 1.93; C10 -3.98 2.40 2.17; H11 -4.35 1.50 2.68; H12 -4.41 3.35 2.51; N13 -1.59 3.05 1.62; Ni(s) 0.70 -0.35 0.14; Si(s) -0.86 -2.12 0.04; Si(s) -3.11 0.42 0.08; Ni(s) -4.59 2.18 0.14; Si(s) -0.82 3.07 0.03"}}, "doubts": ["Some of these results are doubtful; see the notes after them."], "notes_on_the_results": {"doubts": ["CH2C(CH2)NC(CH2)N* moves an atom of the slab by 1.45 Å, so it doesn't simply lie on the face as that was cut."]}, "run_times": ["a search for a fragment's poses with the learned potential PET-MAD (93 atoms): 1,283 s on 16 vCPUs (Intel Xeon).", "a search for a step's saddles with the learned potential PET-MAD (93 atoms): 1,370 s on 16 vCPUs (AMD EPYC).", "rev-vdW-DF2 search for a saddle and its ends in our DFT code, with the learned potential PET-MAD choosing the steps (93 atoms): 343 s on 16 vCPUs (AMD EPYC).", "rev-vdW-DF2 relaxation of a slab in our DFT code (80 atoms): 40 s on 16 vCPUs (Intel Xeon).", "rev-vdW-DF2 single point on a slab in our DFT code, with a search for lower electronic states, 3 runs (80 to 93 atoms): 25 to 742 s each on 16 vCPUs (AMD EPYC, Intel Xeon).", "r²SCAN+rVV10 single point on a slab in our DFT code, with a search for lower electronic states, 2 runs (80 to 93 atoms): 188 to 243 s each on 16 vCPUs (AMD EPYC, Intel Xeon).", "optB88-vdW single point on a slab in our DFT code, with a search for lower electronic states, 2 runs (80 to 93 atoms): 41 to 48 s each on 16 vCPUs (AMD EPYC, Intel Xeon).", "RPBE single point on a slab in our DFT code, with a search for lower electronic states, 2 runs (80 to 93 atoms): 28 to 39 s each on 16 vCPUs (AMD EPYC).", "searches for saddles and their ends with a learned potential, and not DFT (93 atoms): 20 s on one shared H100.", "rev-vdW-DF2 force constants of an adsorbate by finite differences in our DFT code, 3 runs (93 atoms): 392 to 617 s each on 16 vCPUs (AMD EPYC, Intel Xeon)."]}